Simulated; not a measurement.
{"step": "Rh(CH2CHCH2)3* → Rh(CH2CHCH2)2(CH2CHCH)* + H*", "covered_by": "CO*, 12 in the cell, or 7.6 a nm²", "face": "Rh(111)", "about": "Part of a network of reactions for the thermal atomic layer deposition of Rh on itself. The slab was cut from the crystal at rev-vdW-DF2's lattice (a = 3.811 Å), and is 6.6 Å thick, with its lowest 50% of atoms held. In rev-vdW-DF2's tests of this slab with Cl, CO and an adatom, a finer k-mesh than the energies' moved an energy of adsorption by up to 0.01 eV (0.6%), a wider cell (where the site was the same) by 0.04 eV (2.1%), and more held layers by 0.06 eV (3.0%), where the percentages are of those energies' mean size. The clean slab has no moment in rev-vdW-DF2, but r²SCAN+rVV10 has a magnetic state that is 3 meV an atom lower, which isn't used.", "method": "Plane-wave PAW DFT in our DFT code. rev-vdW-DF2 made the structures and vibrations, from starts that learned potentials proposed, and r²SCAN+rVV10, optB88-vdW and RPBE are single points on those structures. optB88-vdW is close kin to rev-vdW-DF2, so their agreement shows little. RPBE has no dispersion, so it binds large fragments too weakly, to the slab and to each other. A star marks what is adsorbed. Energies are electronic, with no zero-point energy unless they say so. PET-MAD ran with D3 dispersion. The slab is Rh100, with its lowest 50 atoms held, in a cell of 1.57 nm² by 27.5 Å, with a dipole correction. Its k-mesh is 2×2 shifted for structures and 3×3 for energies, which are extrapolated from a Gaussian smearing of 0.2 eV. Each energy had a search for lower electronic states. rev-vdW-DF2's also tested for a magnet, and the other methods have spin only where it found one. In a bond or a structure the slab's atoms are marked (s) and the layer's (l), and z is from the slab's highest atom under the layer alone. Atoms count as bonded within 1.22 times the sum of their covalent radii plus 0.1 Å, and hollows of different stacking aren't told apart. Wavenumbers are with the slab held still, so by the reduced mass the stretch of a bond to one of its atoms is too low, by up to about half where that atom is much the lighter. The layer is held still too, so the stretch of a heavy atom's bond to one of its light atoms can be several times too low. The layer's copies are spectators, and whatever the equation names is added to them. Every structure has that same count, which stay whole on the slab but are arranged anew, and its energy is taken against the layer alone, as its own search arranged it, which needn't be the lowest way. What is added can squeeze the spectators into the rest of a small cell, which can cost more than on a wide face at this coverage. Only a metal atom that is added, bare or in a complex, may bond to spectators, and not if one of its ligands is their like. Any other bond to one counts as another species, and so as another step. Whether such a layer would form, or last at a process's temperature, isn't tested here. Each reactant and product is at its lowest found, in a cell of its own with the whole layer. But Rh(CH2CHCH2)3* was sought by landing the free molecule, so a lower form may lie behind a barrier. A path may pass through such a form, and the values still count from the given one.", "the_layer_alone_in_rev-vdW-DF2": {"copies_by_their_bonds": {"C to 3 Rh": 9, "C to 1 Rh": 3}}, "search": "The learned potential PET-MAD began 18 scans and 40 guesses with the bonds half made, tried tops in 96 further arrangements of the spectators, and refined the lowest. A further search put DFT's top on the clean face among the spectators. DFT tried only the lowest few paths, and a lower one may exist. Moves between sites, of the spectators too, are taken to be faster than the step.", "known_errors": ["Against 15 barriers of small molecules on Ru, Rh, Ir and NiAl, derived from measurements (three are those of functionals that match molecular beams, one of them RPBE), the mean absolute error was 0.41 eV (46% of the mean size) in rev-vdW-DF2, 0.50 (55%) in r²SCAN+rVV10, 0.35 (39%) in optB88-vdW and 0.16 (18%) in RPBE. On average rev-vdW-DF2 put the 7 from the gas 0.56 eV (77%) too low, the 5 splittings on the surface 0.29 eV (31%) too low and the 3 recombinations 0.28 eV (22%) too high. In rev-vdW-DF2, 29 differences between them of over 0.2 eV (0.87 on average) were 58% off, and 86% had the right sign. So rev-vdW-DF2 missed our pass mark (0.2 eV and 25%, with differences under 50% off and 85% right in sign). RPBE met it. Trends between faces are barely tested. No measured case had a halogen, a precursor or a large ligand, or was on Mo or a silicide.", "In all 26 whole reactions that were checked against tabulated enthalpies (of metal halides, carbonyls and RuO₄), all four methods put the way from the gaseous precursor to the film too far uphill, by a mean 1.6 to 1.9 eV a molecule (47% to 57% of the mean size). Their spread doesn't show this error, and how it's shared among the steps is unknown.", "That check is of clean faces. Among spectators only two values were checked, water's binding among O on Ru and CO's barrier to burning among O on Rh (with 0.44 of a layer, against the measured 0.5), and the mean absolute error was 0.18 eV (20% of the mean size) in rev-vdW-DF2, 0.33 (37%) in r²SCAN+rVV10, 0.18 (21%) in optB88-vdW and 0.27 (30%) in RPBE. These are too few for a pass.", "A lower arrangement may exist. A fragment that is no step's reactant has seldom had such a start.", "Of 161 random states and tops on covered faces, a search twice as long from another seed found one lower by over 0.1 eV for 29 (18%), by 1.12 eV at most, and only a higher one for 25. It found one for 1 of the 2 that had none.", "In 14 random cases with no spin in the narrower cells, VASP's r²SCAN+rVV10 gave the saddles' heights over their two ends within 0.008 eV of this program's on average (1.0% of their mean size), and 0.04 eV at worst."], "outcome": "The top is a saddle that was converged on DFT's forces, with a negative curvature along its mode. DFT relaxations from its two sides gave the structures before and after it. Those could stop at 0.05 eV/Å, so either may be a shelf and no true minimum.", "top_above_the_reactants_eV": {"covered": {"rev-vdW-DF2": 0.5, "r²SCAN+rVV10": 0.5, "optB88-vdW": 0.66, "RPBE": 0.81, "range": "0.31 eV, 50% of their mean size (0.16 eV without RPBE)"}, "clean": {"rev-vdW-DF2": 0.2, "r²SCAN+rVV10": 0.2, "optB88-vdW": 0.23, "RPBE": 0.22}}, "top_above_the_free_molecule_eV": {"covered": {"rev-vdW-DF2": -1.49, "r²SCAN+rVV10": -1.99, "optB88-vdW": -1.51, "RPBE": 0.92, "range": "2.91 eV, 197% of their mean size (0.50 eV without RPBE)", "signs": "differ, but only by RPBE's"}, "clean": {"rev-vdW-DF2": -2.67, "r²SCAN+rVV10": -3.19, "optB88-vdW": -2.61, "RPBE": 0.0}}, "rise_of_the_top_from_the_clean_face_eV": {"rev-vdW-DF2": 1.18, "r²SCAN+rVV10": 1.2, "optB88-vdW": 1.1, "RPBE": 0.93, "range": "0.27 eV, 24% of their mean size (0.10 eV without RPBE)", "signs": "agree"}, "rates": {"about": "By transition-state theory, at kT/h over the highest in free energy of the top and the two sides, with no tunnelling, diffusion or count of equivalent paths. Where two fragments meet, a constant is per site, and is to be multiplied by both coverages. The adsorbate's atoms vibrate harmonically on a rigid slab, with imaginary modes and those under 50 cm⁻¹ raised to that, which understates the entropy of what is loosely bound. They leave out the layer's own vibrations and the entropy of its arrangements. The products apart have no energy here, so no rise to them is counted.", "°C": [200, 300, 400], "forward": {"rev-vdW-DF2_zero_point_change_to_the_top_eV": -0.18, "rev-vdW-DF2_prefactor_over_the_top_at_300_°C_per_s": "9.8e+12", "log10_rate_constant_per_s": {"rev-vdW-DF2": [9.6, 10.2, 10.7], "r²SCAN+rVV10": [9.6, 10.2, 10.7], "optB88-vdW": [7.8, 8.8, 9.5], "RPBE": [6.2, 7.5, 8.3], "range": [3.4, 2.7, 2.4], "range_without_RPBE": [1.8, 1.4, 1.2]}}, "from_the_gas": {"about": "Of an ideal gas that is trapped at every collision, and then either leaves or takes this step, on 15 sites a nm². It assumes a free way to where the path begins, which may be a ready hole in the layer, so the real chance may be orders of magnitude lower.", "collisions_per_site_and_s_at_10_Pa": [5400.0, 4900.0, 4500.0], "log10_chance_per_collision_if_the_way_in_is_free": {"rev-vdW-DF2": [0.0, 0.0, 0.0], "r²SCAN+rVV10": [0.0, 0.0, 0.0], "optB88-vdW": [0.0, 0.0, 0.0], "RPBE": [-14.3, -12.6, -11.4], "range": [14.3, 12.6, 11.4], "range_without_RPBE": [0.0, 0.0, 0.0]}}}, "in_rev-vdW-DF2": {"apart": {"Rh(CH2CHCH2)3*": "C to 1 Rh (×2)"}, "along_the_path": {"before": {"eV_against_the_top_on_the_structures_mesh": -0.39, "parting_C7–H8_Å": 1.13, "bonded": "C to 1 Rh (×2); C to 2 Rh; H to 1 Rh"}, "top": {"eV_against_the_top_on_the_structures_mesh": 0.0, "parting_C7–H8_Å": 1.62, "bonded": "C to 1 Rh (×2); C to 2 Rh; H to 1 Rh"}, "after": {"eV_against_the_top_on_the_structures_mesh": -0.55, "parting_C7–H8_Å": 2.81, "bonded": "C to 1 Rh (×2); C to 2 Rh; H to 3 Rh"}}, "at_the_top": {"bonds_to_the_slab_Å": {"C2–Rh(s)": [2.27], "C5–Rh(s)": [2.31], "C7–Rh(s)": [2.06, 2.12], "H8–Rh(s)": [1.61]}, "own_bonds_Å": {"Rh1–C2": 2.44, "Rh1–C5": 2.35, "C2–C5": 1.43, "C5–C7": 1.47, "Rh1–C10": 2.11, "Rh1–C13": 2.15, "C10–C13": 1.43, "Rh1–C15": 2.24, "C13–C15": 1.4, "Rh1–C18": 2.23, "Rh1–C21": 2.16, "C18–C21": 1.4, "Rh1–C23": 2.13, "C21–C23": 1.42}, "bader_charge_e": 0.66, "bader_charges_e": {"Rh1": 0.53, "C2": -0.17, "C5": -0.14, "C7": -0.2, "C10": -0.06, "C13": -0.05, "C15": -0.08, "C18": -0.12, "C21": -0.03, "C23": -0.09}, "work_function_eV": {"the_layer_alone": 6.87, "with_it": 4.87}, "wavenumbers_cm-1": "790i 27 45 54 74 88 112 128 154 166 200 216 254 305 308 324 373 386 402 416 419 433 507 533 546 586 739 760 764 776 789 858 870 911 913 918 929 941 951 969 984 994 1005 1016 1022 1026 1146 1175 1184 1192 1227 1232 1338 1372 1394 1408 1453 1459 1486 1495 1950 2960 2991 3002 3011 3018 3039 3043 3073 3082 3104 3106 3113 3116 3136", "to_the_nearest_spectators_Å": ["H14–O(l) 2.24", "H9–O(l) 2.60", "H6–O(l) 2.66"], "structure_Å": "Rh1 0.00 0.00 4.20; C2 1.09 0.77 2.15; H3 1.58 -0.21 2.07; H4 1.71 1.60 2.51; C5 -0.33 0.92 2.07; H6 -0.75 1.89 2.36; C7 -1.31 -0.07 1.58; H8 -0.55 -1.51 1.53; H9 -2.11 -0.37 2.27; C10 1.09 1.30 5.45; H11 2.10 1.51 5.09; H12 1.03 0.90 6.47; C13 -0.01 2.03 4.91; H14 0.16 2.79 4.14; C15 -1.30 1.55 5.17; H16 -1.54 1.07 6.11; H17 -2.14 1.91 4.57; C18 0.52 -2.12 3.74; H19 1.37 -2.36 3.10; H20 -0.45 -2.49 3.41; C21 0.71 -1.82 5.10; H22 1.72 -1.76 5.52; C23 -0.41 -1.32 5.81; H24 -1.41 -1.70 5.57; H25 -0.29 -0.96 6.84; Rh(s) 0.59 1.12 -0.04; Rh(s) -0.77 -1.22 -0.04; Rh(s) -2.15 1.04 -0.01; O(l) 0.87 4.17 2.53; O(l) -3.33 -2.66 2.49; O(l) -2.10 4.17 2.58"}}, "notes": ["Rh(CH2CHCH2)3* is bound differently on the clean face (Rh to 3 Rh; C to 1 Rh (×3); C to 2 Rh; H to 1 Rh), so the two faces' values are of unlike states.", "The two faces' tops are bound in unlike ways, so their difference includes a change of path.", "In RPBE the reactant lies above the free molecule at this structure, so barriers and rates from that state mean little there."], "doubts": ["The barrier to getting through the layer from the gas has no estimate here, and may be what limits this step.", "Some of these results are doubtful; see the notes after them."], "notes_on_the_results": {"doubts": ["On PET-MAD 8 of 64 starts of Rh(CH2CHCH2)3* on the clean face broke up, so it may split as it lands. Its state is only the lowest that stayed whole."]}, "run_times": ["a search for a fragment's layers with the learned potential PET-MAD (162 atoms): 3,281 s on 16 vCPUs (AMD EPYC).", "anneals by molecular dynamics, and relaxations with a learned potential, and not DFT (124 atoms): 139 s on one shared H100.", "relaxations with a learned potential, and not DFT (124 atoms): 2 s on one shared H100.", "rev-vdW-DF2 relaxation of a slab in our DFT code, 4 runs (124 atoms): 182 to 451 s each on 16 vCPUs (AMD EPYC, Intel Xeon).", "rev-vdW-DF2 single point on a slab in our DFT code, with a search for lower electronic states, 3 runs (124 atoms): 228 to 2,929 s each on 16 vCPUs (Intel Xeon).", "a search for a fragment's poses with the learned potential PET-MAD (125 atoms): 641 s on 16 vCPUs (AMD EPYC).", "a search for a step's saddles with the learned potential PET-MAD, 3 runs (125 to 149 atoms): 507 to 2,391 s each on 16 vCPUs (AMD EPYC, Intel Xeon).", "a search for a fragment's poses among spectators with the learned potential PET-MAD (149 atoms): 872 s on 16 vCPUs (Intel Xeon).", "rev-vdW-DF2 search for a saddle and its ends in our DFT code, with the learned potential PET-MAD choosing the steps, 2 runs (149 atoms): 2,086 to 3,915 s each on 16 vCPUs (AMD EPYC, Intel Xeon).", "r²SCAN+rVV10 single point on a slab in our DFT code, with a search for lower electronic states, 2 runs (124 to 149 atoms): 779 to 824 s each on 16 vCPUs (AMD EPYC, Intel Xeon).", "optB88-vdW single point on a slab in our DFT code, with a search for lower electronic states, 2 runs (124 to 149 atoms): 156 to 193 s each on 16 vCPUs (AMD EPYC).", "RPBE single point on a slab in our DFT code, with a search for lower electronic states, 2 runs (124 to 149 atoms): 138 to 209 s each on 16 vCPUs (Intel Xeon).", "a run of our DFT code that needed more memory (149 atoms): 3,511 s on 16 vCPUs (Intel Xeon).", "rev-vdW-DF2 single point on a slab in our DFT code, with a search for lower electronic states (149 atoms): 804 s on 32 vCPUs (Intel Xeon).", "rev-vdW-DF2 force constants of an adsorbate by finite differences in our DFT code, 5 runs (149 atoms): 1,189 to 4,019 s each on 16 vCPUs (AMD EPYC, Intel Xeon)."]}